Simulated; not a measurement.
{"formula": "Ba2ZnGe2O7", "space_group": "P-42_1m", "property": "point defect", "of": {"defect": "Ge on Zn's site"}, "method": {"name": "r²SCAN supercell at one k-point, searched from several starting structures in PBEsol, relaxed in VASP, given its energies by single points in our DFT code, corrected for its size, and set against HSE06's band edges", "program": "VASP 6.6.1 for the supercells' structures, with our DFT code for their energies, our DFT code for the band edges and the permittivity, and pydefect 0.10.1 for the correction", "known_error": "This sort of defect wasn't checked systematically, but donors' levels deeper than 0.1 eV were 0.4 eV from measured ones on average, and anion vacancies' 0.6 eV; formation energies were 0.5 eV off for Schottky and Frenkel pairs, nearly all in halides, and a like calculation of neutral oxygen vacancies was 0.8 eV off. All those tests but the oxygen vacancies' had VASP's energies for the supercells, and not our DFT code's. The cells weren't relaxed again in our DFT code, which would usually change the energies only slightly."}, "notes": ["Charges from +2 to 0 were calculated, in a supercell of 48 atoms whose images lie 10.1 Å apart. There, at one mean-value k-point, away from Γ, VASP relaxed eleven defect structures with PBEsol, and then, with r²SCAN, the best at each charge that the defect held. A relaxation stops, often at its first step in the second functional, once it is predicted to gain under 4 meV more in the first or 8 meV in the second, and that gain is counted. One that runs out of steps may have up to 50 meV left. The size correction (after Kumagai and Oba) uses a static permittivity of 7.9 to 9.5 by axis.", "The remaining notes are on the crystal's structure and ground state.", "The gap in r²SCAN is typically 20 to 30% too narrow, by our tests."], "caution": "Some of these results are doubtful; see the notes after them.", "values": {"host_band_gap_eV": 5.04, "stable_charges": [2, 0], "further_charges_may_be_stable": true, "transition_levels": [{"charges": "+2/0", "above_valence_band_eV": 3.52, "below_conduction_band_eV": 1.52}], "formation_energy_with_fermi_level_at_valence_band_top_eV": {"+2": -5.75, "+1": -1.69, "0": 1.29}, "formation_energy_with_fermi_level_in_mid_gap_eV": -0.71, "growth_for_these_energies": {"favours_the_defect": "most", "chemical_potentials_from_elements_at_0_K_eV": {"Ge": 0.0, "Zn": -0.75}, "in_equilibrium_with": ["elemental Ge", "solid BaGeO₃ from OQMD", "solid BaGe₄O₉ from the Materials Project"]}, "opposite_growth": {"chemical_potentials_from_elements_at_0_K_eV": {"Ge": -4.08, "Zn": -2.17}, "in_equilibrium_with": ["O₂ gas at 1000 K and 1 bar", "solid ZnO from the Materials Project", "solid Ba₂GeO₄ from the Materials Project"], "adds_to_formation_energy_eV": 2.65}}, "structure": {"cell": {"a": 8.364, "c": 5.574}, "sites": [["Ba", "4e", 0.1652, 0.6652, 0.4924], ["Zn", "2a", 0, 0, 0], ["Ge", "4e", 0.3587, 0.8587, 0.0387], ["O", "2c", 0, 0.5, 0.8421], ["O", "4e", 0.3614, 0.8614, 0.7295], ["O", "8f", 0.0798, 0.183, 0.8134]], "relaxed_in": "r²SCAN", "starting_structure": "a calculated one from the Materials Project"}, "ground_state": {"method": "r²SCAN", "program": "our DFT code", "energy_above_hull_meV_per_atom": 0, "magnetic_order": "none"}, "notes_on_the_results": {"notes": ["Aligned by the mean electrostatic potential, HSE06's valence-band top lies 0.92 eV below r²SCAN's, and its conduction-band bottom 0.37 eV above r²SCAN's, whose gap is 3.75 eV with the supercell's settings. Unless it is said below, a deep level stays put while those edges move, so its depth changes by that edge's shift.", "The formation energies and levels are from single points in our DFT code with r²SCAN, at the same k-point, on the structures that VASP relaxed: the perfect cell's and the defect's at charges of +2, +1 and 0. The elements' energies are our DFT code's too, as the chemical potentials are. The structures, the spins and the orbitals that decide which states count are VASP's. So are r²SCAN's own gap and band edges above.", "The level (+2/0) takes more than one electron at once (negative U), and there the charge +1 lies 0.54 eV higher.", "At a charge of +2, it has 4 O at 1.78 Å, where Zn had 4 O at 1.97 Å. At a charge of 0, it has 4 O at 1.97 to 2.13 Å, where Zn had 4 O at 1.97 Å, and lies 0.6 Å off the site, and one O atom has moved 1.4 Å off its site.", "No run was made at a negative charge, since the search stops where PBEsol shows no level of the defect's own for more electrons, so such a state isn't ruled out.", "O₂ is taken as no richer than at 1000 K and 1 bar, and all else is at 0 K. With the Fermi level less than 2.88 eV above the valence-band top its energy is below zero, so it would form until it had pushed the Fermi level back.", "Only the nearest neighbours are listed, so longer bonds may be left out. HSE06 often makes so wide a gap too narrow, by a few tenths of an eV or, in the widest, by over 2 eV, so levels may lie further from one edge or both than is given, and one just inside the true gap may be missed. The edges' error also passes into the formation energies of charged states, and of those with a shallow or localised carrier."]}, "run_times": {"this_property": ["Our DFT code, r²SCAN single point, 5 runs: from 20 s (24 atoms, 24 k-points) to 52 s (48 atoms, 1 k-point, spin-polarised, charged cell) on 4 vCPUs, summing to 3.0 min.", "Our DFT code, HSE06 single point (24 atoms, 16 k-points): 74 s on 16 vCPUs (AMD EPYC).", "Our DFT code, r²SCAN single point with band energies (24 atoms, 54 k-points, bands at 4 k-points): 30 s on 4 vCPUs (AMD EPYC).", "Our DFT code, r²SCAN DFPT Γ-point phonons, permittivity and Born charges with their ground state (24 atoms, 24 k-points, further k-points of its own for the field's response): 79 s on 16 vCPUs (AMD EPYC).", "pydefect, finite-size charge corrections, 11 runs: 2 to 3 s each on 4 vCPUs (AMD EPYC), summing to 28 s.", "Its runs, timed or not, include those on the perfect crystal, and any on an element, but not those behind its hull of competing phases."]}}